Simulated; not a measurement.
{"formula": "Ta2WMo8", "space_group": "C2/m", "property": "optical response and colour of a metal", "method": {"name": "r²SCAN", "program": "dft", "known_error": "In our tests on 21 metals, its reflectance near 633 nm missed the measured one by 4 percentage points in the median, but by 19 to 28 in copper, TiN and AuAl₂, and in an earlier test by 38 in VN."}, "notes": ["The spectrum is that of independent particles, without local fields or spin–orbit coupling. The free electrons' damping isn't calculated, but taken as 0.1 eV. The transitions between bands are smeared by 0.1 eV, and their lifetimes, which would smooth peaks and dips, are left out.", "A reflectance is a flat surface's at normal incidence, and the colour is that of its mirror reflection in daylight. They and ε are means over polarisations. The film is free-standing and has that mean ε, and the sunlight is AM1.5G. The sphere is far smaller than the wavelength, and a value for a range is a mean over photon energy.", "The lowest plasmon is taken as the first energy at which ε₁ rises through zero with an ε₂ under 2, or under 5 if that zero is sharp. The strongest peak of energy loss can lie far higher. Over 8 eV ε₁ often grazes zero, so the plasmon can be many eV wide, and another zero could have counted. Its energy hasn't been tested against measurement."], "structure": {"cell": {"a": 16.206, "b": 3.173, "c": 7.115, "beta": 105.45}, "sites": [["Ta", "4i", 0.2744, 0, 0.3595], ["W", "2a", 0, 0, 0], ["Mo", "4i", 0.0889, 0, 0.4512], ["Mo", "4i", 0.18, 0, 0.9119], ["Mo", "4i", 0.3652, 0, 0.8218], ["Mo", "4i", 0.4555, 0, 0.2735]], "relaxed_in": "r²SCAN", "starting_structure": "a calculated one from the Alexandria database"}, "values": {"unscreened_plasma_energy_of_free_electrons_eV": 6.73, "least_unscreened_plasma_energy_over_polarisations_eV": 6.46, "polarisation_of_plasmon_and_onset": "none, as they are those of the mean ε", "lowest_plasmon_eV": 10.93, "interband_onset_eV": null, "reflectance_percent": {"450 nm": 59, "550 nm": 58, "633 nm": 60, "650 nm": 61}, "permittivity_at_633_nm": {"ε1": -1.0, "ε2": 29}, "interband_ε2": {"0.5 eV": 50, "0.75 eV": 30, "1 eV": 32, "1.25 eV": 33, "1.5 eV": 31, "2 eV": 28, "3 eV": 23, "5 eV": 21}, "plasmonic_quality_−ε1/ε2_at_633_nm": 0.03, "colour_CIELAB": {"L*": 81, "a*": 1, "b*": 0, "C*": 1}, "sunlight_absorbed_by_an_opaque_piece_percent": 34, "daylight_through_a_10_nm_film_percent": 15, "width_of_hyperbolic_range_eV": 0.0, "absorption_of_a_small_sphere_in_water_um2_per_um3": {"400 to 700 nm": 9.9, "700 to 1350 nm": 4.0}, "mean_interband_ε2_from_800_to_2500_nm": 33}, "ground_state": {"method": "r²SCAN", "program": "dft", "energy_above_hull_meV_per_atom": 24, "magnetic_order": "none"}, "notes_on_the_results": {"notes": ["The free electrons' plasma energy is 6.73 eV (6.9 along b, 6.8 at 30° from c and 6.5 at 45° from a). The mean ε₁ first rises through zero at 2.13 eV, but with an ε₂ of 28 that is too damped to count as a plasmon. The lowest zero that is sharp, or has little loss, is the plasmon at 10.93 eV.", "The mean ε₂ of the transitions between bands is already over 1 at 0.3 eV, the lowest energy that is looked at, so no onset is given. A clear window, in which it stays under 1 just above the plasmon, is looked for only where the plasmon lies under 5 eV.", "At 633 nm, by axis, ε is −2.9 + 30i at 36° from a, −0.93 + 28i at 21° from c and 0.86 + 29i along b. Depending on the polarisation, the reflectance runs from 59 to 62%, a contrast of 3 points.", "The absorption of a small sphere of it in water has no strong, clear peak between 0.5 and 5 eV, but rises to 24 μm² per μm³ by 5 eV. The sphere's plasmon needs ε₁ near −3.5 and a small ε₂.", "From 1.82 eV to 2.61 eV, ε₁ is negative for one polarisation and positive for another, and that is the widest of several such stretches. But to count as hyperbolic it has to be larger in size than ε₂ in both, and no such range is 0.05 eV wide. Within that stretch it comes nearest at 2.19 eV, where ε is −1.5 + 27i at 39° from a and 1.5 + 27i at 23° from c."]}, "run_times": {"this_property": ["r²SCAN single point with independent-particle optics (11 atoms, 405 k-points, 187 bands, k·p interpolation between the k-points): 78 s on 16 vCPUs (AMD EPYC)."]}}